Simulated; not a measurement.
{"formula": "SrTb2O4", "space_group": "Pnma", "property": "lattice thermal conductivity", "of": {"temperature_K": 600}, "method": {"name": "the phonons' Boltzmann equation with three-phonon, four-phonon and isotope scattering, and wave-like tunnelling between branches, on forces from r²SCAN", "program": "Our DFT code, phono3py 4.13 and FourPhonon 1.3, with our own scripts for the force constants", "known_error": "In our test of r²SCAN near 300 K on 7 crystals with such strongly damped phonons, it was typically a factor of 1.4 from the measured value, and mostly too low."}, "notes": ["The conductivity is a mean over directions, for the perfect lattice as it is at 0 K, whether or not that survives to this temperature.", "The force constants were fitted to the forces in 50 randomly displaced supercells, with Born charges found by perturbation theory in our DFT code with r²SCAN.", "The strongest bonds set the cubic forces' share, which says little of a loosely held atom.", "The carriers' medians are weighted by the heat that each mode carries, and that of the free path needn't be the product of the other two. These medians follow whichever modes still carry the heat, so more scattering can raise them.", "The carriers' speed along a direction is only its part that way, and the figures that name no direction are of the mean.", "Branches are counted from the lowest at each wavevector.", "The phonons' mesh has 195 wavevectors, and a listed mode's share of the heat is that of all its equivalent wavevectors together. The modes nearest Γ also stand for the longer waves that the mesh misses, so their shares, and those of the lowest frequencies, depend on the mesh. The four-phonon rates are sampled at random, so the lifetime and share of a mode that is scattered mostly that way can be far off.", "Tunnelling between branches is in the conductivity, and is left out of the shares of the heat and of the medians.", "The 4f levels of Tb, which scatter phonons and hold heat in a real crystal, are left out.", "An element's sites are numbered in the order in which the structure lists them.", "Wavevectors q are in the reciprocal axes of the conventional cell.", "Our tests of these vibrations against measurement had no crystal with a partly filled 4f shell in the core.", "The remaining notes are on the crystal's structure and ground state.", "Tb is calculated as trivalent, with its 4f electrons held in the core, so their moment and levels are left out. Its PAW file is pslibrary's, regenerated with an added f projector that was set by agreement with VASP.", "Tb's filled 4f level can really lie above the anions' bands, and narrow the gap greatly.", "The gap in r²SCAN is usually too narrow, unless a real 4f level lies inside it."], "caution": "Some of these results are doubtful; see the notes after them.", "structure": {"cell": {"a": 10.082, "b": 3.433, "c": 11.969}, "sites": [["Sr", "4c", 0.2486, 0.25, 0.1494], ["Tb", "4c", 0.0799, 0.25, 0.3885], ["Tb", "4c", 0.0756, 0.25, 0.8885], ["O", "4c", 0.0734, 0.25, 0.5784], ["O", "4c", 0.287, 0.25, 0.8229], ["O", "4c", 0.3722, 0.25, 0.5191], ["O", "4c", 0.4878, 0.25, 0.2837]], "relaxed_in": "r²SCAN", "starting_structure": "a measured one from the Crystallography Open Database"}, "values": {"conductivity_W_per_m_K": 2.1, "conductivity_by_axis_W_per_m_K": {"a": 1.6, "b": 3.3, "c": 1.5}, "isotopically_pure_conductivity_W_per_m_K": 2.1, "conductivity_in_100_nm_grains_W_per_m_K": 1.8, "conductivity_by_axis_within_one_100_nm_grain_W_per_m_K": {"a": 1.4, "b": 2.8, "c": 1.3}, "frequency_below_which_heat_is_carried_in_100_nm_grains_cm-1": {"50%": 68, "90%": 165}, "percent_of_heat_by_the_lowest_three_branches_in_100_nm_grains": 45, "lattice_thermal_diffusivity_mm2_per_s": 0.79, "isochoric_heat_capacity_MJ_per_m3_K": 2.68, "heat_carriers": {"median_free_path_nm": 11, "median_speed_km_per_s": 2.6, "median_lifetime_ps": 3.6, "percent_of_heat_capacity_that_carries_half_the_heat": 0.71}, "heat_carriers_along_the_best_direction": {"median_speed_km_per_s": 2.0, "median_lifetime_ps": 2.2, "percent_of_heat_capacity_that_carries_half_the_heat": 1.1}, "heat_carriers_along_the_worst_direction": {"median_speed_km_per_s": 2.1, "median_lifetime_ps": 7.2, "percent_of_heat_capacity_that_carries_half_the_heat": 0.18}, "frequency_below_which_heat_is_carried_cm-1": {"50%": 54, "90%": 150}, "percent_of_heat_by_frequency_cm-1": {"0 to 50": 43, "50 to 100": 30, "100 to 150": 17, "150 to 200": 4, "200 to 250": 1, "250 to 300": 1, "over 300": 5}, "percent_of_heat_by_branch": {"1": 17, "2": 22, "3": 14, "4": 2, "5": 5, "6": 2, "7 to 84": 37}, "modes_that_carry_the_most_heat": [{"branch": 3, "at": "q = (0, 1/13, 0)", "equivalent_wavevectors": 2, "frequency_cm-1": 45, "speed_km_per_s": 5.9, "lifetime_ps": 19, "percent_of_heat": 7.3}, {"branch": 2, "at": "q = (1/5, 1/13, 1/3)", "equivalent_wavevectors": 8, "frequency_cm-1": 42, "speed_km_per_s": 2.9, "lifetime_ps": 12, "percent_of_heat": 4.1}, {"branch": 3, "at": "q = (1/5, 1/13, 0)", "equivalent_wavevectors": 4, "frequency_cm-1": 52, "speed_km_per_s": 5.2, "lifetime_ps": 6.3, "percent_of_heat": 3.3}, {"branch": 2, "at": "q = (0, 1/13, 1/3)", "equivalent_wavevectors": 4, "frequency_cm-1": 37, "speed_km_per_s": 2.8, "lifetime_ps": 17, "percent_of_heat": 3.1}, {"branch": 2, "at": "q = (1/5, 0, 0)", "equivalent_wavevectors": 2, "frequency_cm-1": 19, "speed_km_per_s": 2.7, "lifetime_ps": 29, "percent_of_heat": 2.1}, {"branch": 1, "at": "q = (1/5, 0, 0)", "equivalent_wavevectors": 2, "frequency_cm-1": 18, "speed_km_per_s": 2.6, "lifetime_ps": 30, "percent_of_heat": 2.0}, {"branch": 1, "at": "q = (0, 0, 1/3)", "equivalent_wavevectors": 2, "frequency_cm-1": 25, "speed_km_per_s": 2.6, "lifetime_ps": 18, "percent_of_heat": 1.9}, {"branch": 1, "at": "q = (1/5, 1/13, 0)", "equivalent_wavevectors": 4, "frequency_cm-1": 29, "speed_km_per_s": 2.8, "lifetime_ps": 12, "percent_of_heat": 1.8}], "heat_capacity_weighted_anharmonic_linewidth_percent_of_frequency": 6.8, "cubic_forces_at_classical_thermal_displacements_percent_of_harmonic": 21, "four_phonon_percent_of_heat_carrying_phonons_scattering": 17, "tunnelling_percent_of_conductivity": 27}, "ground_state": {"method": "r²SCAN", "program": "our DFT code", "energy_above_hull_meV_per_atom": 0, "magnetic_order_without_4f_moments": "none"}, "notes_on_the_results": {"notes": ["The conductivity would be 18% higher without four-phonon scattering, and unchanged in the relaxation-time approximation.", "Our own correction for the longest sound waves, which phono3py's mesh samples poorly, gives 11% of the conductivity.", "The grains' walls are taken to scatter every phonon. The conductivity in grains includes 0.57 W/(m K) of tunnelling, which was calculated again with the walls' scattering added to the modes' widths. The values by axis within one grain include tunnelling.", "Tunnelling isn't calculated again for the mean values without four-phonon scattering and with one isotope of each element, but is held at 0.57 W/(m K).", "By the fitted force constants, the lowest optical mode at Γ is 59 cm⁻¹, moving the atoms mostly along b, with 81% of its kinetic energy on Tb (81% on Tb1) and 12% on Sr; and the lowest mode of the waves that double the cell, at q = (0, 0, 1/2), is 37 cm⁻¹, moving the atoms mostly along a, with 70% of its kinetic energy on Tb (37% on Tb1 and 33% on Tb2), 18% on Sr and 13% on O. Under 40 cm⁻¹ the fit can be off by tens of cm⁻¹, and can hide a weak instability. A mode can be low because its atoms are heavy, so these shares needn't show which atom is held most loosely.", "At 600 K its phonons are strongly damped. Heat then also shifts their frequencies, which is left out, and can change the value by a third or more.", "A separate calculation of its harmonic spectrum, by frozen waves, found no imaginary mode at its own wavevectors."]}, "run_times": {"this_property": ["Drawing of randomly displaced supercells: 2 s on 4 vCPUs (AMD EPYC).", "Our DFT code, r²SCAN single point, 54 runs: from 9 s (140 atoms, 1 k-point) to 30 s (140 atoms, 4 k-points) on 16 vCPUs (AMD EPYC), summing to 15 min.", "Our DFT code, r²SCAN DFPT permittivity and Born charges with their ground state (28 atoms, 24 k-points, 128-point k-mesh for the field's response in a reduced basis): 4.8 min on 16 vCPUs (AMD EPYC).", "phono3py and FourPhonon, phonon Boltzmann transport with three-phonon scattering and randomly sampled four-phonon processes, after a fit of force constants to given forces (28 atoms, 195 three-phonon q-points): 6.1 min on 16 vCPUs (AMD EPYC).", "Together these used 6.8 vCPU-hours."]}}